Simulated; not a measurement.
{"formula": "MnTiO3", "space_group": "R-3", "property": "phonon spectrum", "method": {"name": "harmonic phonons by finite displacements in r²SCAN+U", "program": "The DFT code for the forces and phonopy 4.13 for the interpolation, with our own scripts for the force constants and sums", "known_error": "In our tests of r²SCAN on magnetic insulators, mostly with a U, the highest optical frequency at Γ, without any longitudinal shift, was typically 1% from the measured one and at worst 35% (17 crystals), and the entropy, which lacks the spins' part, up to 22% too low (4)."}, "notes": ["The force constants are from frozen waves at 8 distinct wavevectors, on a superlattice that is at least 15 Å across.", "The LO–TO splitting is from Born charges and ε∞ found by perturbation theory with PBEsol+U, on the crystal as relaxed in PBEsol+U, with a U of 3.9 eV on Mn, so the longitudinal modes and the highest frequency are less sure than the rest.", "The optical frequencies at Γ are without the shift of the longitudinal modes.", "The sums over the modes are given whether or not the crystal survives to each temperature, and leave out anharmonicity, thermal expansion and the spins' part.", "An instability between the calculated wavevectors could be missed, as could a weak one to a uniform strain.", "The Debye temperature is that of a Debye spectrum with the same mean frequency, and can lie far from the usual one, which rests on the sound waves.", "The dispersion's lines are in the reciprocal axes of the conventional cell, and run from Γ up to the wave that doubles the primitive cell. A point with * is interpolated, which is least sure for the lowest branches, and can make a real mode imaginary. At ζ = 0 the longitudinal modes have their shift for that direction.", "Wavevectors q are in the reciprocal axes of the conventional cell.", "The remaining notes are on the crystal's structure and ground state.", "In our tests on oxides of divalent Mn or Ni, the gap in r²SCAN with a U was mostly too narrow, by up to 1.8 eV.", "r²SCAN+U can choose the wrong magnetic order, or give one to a crystal that really has none."], "structure": {"cell": {"a": 5.143, "c": 14.29}, "sites": [["Mn", "6c", 0, 0, 0.1408], ["Ti", "6c", 0, 0, 0.3525], ["O", "18f", 0.015, 0.3775, 0.9227]], "relaxed_in": "r²SCAN+U (U = 1.7 eV on Mn and 1.4 eV on Ti)", "starting_structure": "a measured one from the Crystallography Open Database"}, "values": {"has_imaginary_modes": false, "highest_frequency_cm-1": 735, "optical_frequencies_at_gamma_cm-1": [164, 198, 198, 210, 210, 220, 238, 263, 263, 289, 289, 333, 333, 357, 371, 408, 408, 467, 467, 471, 486, 509, 509, 595, 595, 675, 676], "highest_longitudinal_frequency_at_gamma_cm-1": 729, "frequencies_at_zone_boundary_cm-1": {"q = (0, 0, 3/2)": [105, 105, 133, 133, 152, 206, 219, 220, 220, 240, 273, 273, 306, 306, 346, 353, 353, 369, 375, 375, 473, 473, 480, 542, 542, 569, 569, 604, 672, 734], "q = (1/2, 0, 1/2)": [112, 122, 126, 142, 149, 165, 208, 226, 234, 266, 271, 282, 296, 310, 311, 336, 348, 393, 404, 422, 429, 453, 457, 504, 538, 565, 628, 652, 689, 731], "q = (0, 1/2, 1)": [112, 134, 137, 141, 161, 176, 187, 211, 223, 258, 272, 280, 299, 317, 318, 338, 365, 366, 402, 403, 441, 448, 492, 505, 571, 588, 594, 644, 693, 702]}, "dispersion_cm-1": {"(ζ, 0, 0)": {"ζ = 0": [0, 0, 0, 164, 198, 198, 210, 217, 220, 238, 263, 263, 289, 333, 333, 347, 357, 371, 408, 458, 467, 467, 471, 486, 509, 595, 595, 675, 676, 729], "ζ = 3/4": [89, 113, 137, 149, 168, 191, 193, 208, 234, 244, 269, 275, 294, 326, 331, 334, 364, 372, 393, 414, 446, 458, 489, 530, 545, 555, 605, 624, 682, 727], "ζ = 3/2": [112, 134, 137, 141, 161, 176, 187, 211, 223, 258, 272, 280, 299, 317, 318, 338, 365, 366, 402, 403, 441, 448, 492, 505, 571, 588, 594, 644, 693, 702]}, "(ζ, ζ, 0)": {"ζ = 0": [0, 0, 0, 164, 198, 198, 210, 217, 220, 238, 263, 263, 289, 333, 333, 347, 357, 371, 408, 458, 467, 467, 471, 486, 509, 595, 595, 675, 676, 729], "ζ = 1/3*": [112, 126, 136, 150, 153, 163, 189, 209, 221, 263, 290, 298, 308, 312, 326, 339, 347, 359, 394, 414, 440, 464, 464, 477, 553, 582, 623, 657, 698, 707], "ζ = 1/2": [112, 134, 137, 141, 161, 176, 187, 211, 223, 258, 272, 280, 299, 317, 318, 338, 365, 366, 402, 403, 441, 448, 492, 505, 571, 588, 594, 644, 693, 702]}, "(0, 0, ζ)": {"ζ = 0": [0, 0, 0, 164, 198, 198, 210, 210, 238, 263, 263, 289, 289, 302, 333, 333, 357, 371, 408, 408, 467, 467, 471, 509, 509, 590, 595, 595, 675, 726], "ζ = 3/4*": [61, 61, 122, 162, 169, 169, 220, 220, 226, 265, 265, 282, 300, 300, 337, 337, 355, 366, 396, 396, 469, 469, 476, 521, 521, 586, 586, 599, 671, 734], "ζ = 3/2": [105, 105, 133, 133, 152, 206, 219, 220, 220, 240, 273, 273, 306, 306, 346, 353, 353, 369, 375, 375, 473, 473, 480, 542, 542, 569, 569, 604, 672, 734]}}, "density_of_states": {"bin_width_cm-1": 40, "percent_of_modes": [0, 1, 4, 10, 7, 8, 7, 9, 10, 6, 6, 7, 4, 3, 5, 4, 3, 4, 2]}, "mean_frequency_cm-1": 359, "mean_frequency_by_element_cm-1": {"Mn": 187, "Ti": 321, "O": 428}, "debye_temperature_of_the_mean_frequency_K": 688, "widest_gap_cm-1": 0, "zero_point_energy_meV_per_atom": 66.7, "vibrational_free_energy_meV_per_atom": {"50 K": 67, "100 K": 66, "200 K": 58, "298 K": 43, "600 K": -39, "1000 K": -203}, "vibrational_entropy_J_per_K_mol_atoms": {"50 K": 0.7, "100 K": 3.6, "200 K": 11.1, "298 K": 18.0, "600 K": 33.0, "1000 K": 45.2}, "isochoric_heat_capacity_J_per_K_mol_atoms": {"50 K": 2.0, "100 K": 7.0, "200 K": 15.0, "298 K": 19.1, "600 K": 23.2, "1000 K": 24.3}, "isochoric_specific_heat_at_298_K_J_per_g_K": 0.635, "mean_on_site_force_constant_N_per_m": {"Mn": 134, "Ti": 367, "O": 196}, "rms_displacement_along_one_axis_at_298_K_Å": {"Mn": 0.077, "Ti": 0.065, "O": 0.076}, "rms_displacement_along_one_axis_at_0_K_Å": {"Mn": 0.043, "Ti": 0.039, "O": 0.055}, "rms_displacement_by_axis_at_298_K_Å": {"Mn": {"c": 0.079, "perpendicular to c": 0.077}, "Ti": {"c": 0.067, "perpendicular to c": 0.064}, "O": {"c": 0.08, "perpendicular to c": 0.074}}}, "measured": ["The measured heat capacity is 19.97 J/(K·mol of atoms), at 298 K (assessed by Robie and Hemingway, U.S. Geological Survey Bulletin 2131, 1995).", "The measured standard entropy is 20.98 J/(K·mol of atoms), at 298 K (assessed by Robie and Hemingway, U.S. Geological Survey Bulletin 2131, 1995).", "The measured highest Raman-active phonon that isn't an LO mode is 684 cm⁻¹, at room temperature, by Raman spectroscopy, on a polycrystal (Maurya and Singh, arXiv:1901.06843, 2019).", "A measured heat capacity is at constant pressure, and so tends to lie above one at constant volume. It also includes any share of the spins and of the conduction electrons.", "A measured entropy includes any share of the spins and of the conduction electrons, and what expansion adds, which a value at a fixed volume leaves out.", "A measured frequency includes anharmonicity, which a harmonic one leaves out, and a mode that the measurement doesn't see can lie higher.", "Measured: heat capacity 99.82 J/(mol K) (298 K).", "Measured: heat capacity 23.86 cal/(mol K) (298 K).", "Measured: highest zone-centre phonon 684 cm⁻¹ (ilmenite, ceramic, 300 K, Raman spectroscopy).", "Measured: standard entropy 104.9 J/(mol K) (298.15 K, evaluated compilation).", "Measured: standard entropy 105.9 J/(mol K) (298 K).", "Measured: standard entropy 105.86 J/(mol K) (298 K)."], "ground_state": {"method": "r²SCAN+U", "program": "dft", "energy_above_hull_meV_per_atom": 0, "magnetic_order": "antiferromagnetic"}, "notes_on_the_results": {"notes": ["The zone's boundary is listed only where a wave doubles the cell. The softest mode there has 48% of its kinetic energy on Ti, 33% on O and 18% on Mn, and moves the atoms mostly perpendicular to c. Ti moves furthest.", "The spectrum has no gap wider than 6 cm⁻¹.", "The forces are those of its calculated antiferromagnetic order at 0 K."]}, "run_times": {"this_property": ["r²SCAN+U single point, 87 runs (spin-polarised): from 28 s (10 atoms, 256 k-points) to 8.6 min (40 atoms, 64 k-points) on 4 vCPUs, summing to 5.0 h.", "r²SCAN+U single point, 11 runs (spin-polarised): from 12 s (10 atoms, 256 k-points) to 76 s (40 atoms, 64 k-points) on 16 vCPUs, summing to 7.5 min.", "r²SCAN+U single point, 10 runs (spin-polarised): from 4 s (20 atoms, 128 k-points) to 6 s (40 atoms, 64 k-points) on one H100 GPU, summing to 48 s.", "PBEsol+U single point, 2 runs (10 atoms, spin-polarised): 8 s (98 k-points) and 23 s (432 k-points) on 4 vCPUs (AMD EPYC).", "PBEsol+U relaxation (10 atoms, 98 k-points, spin-polarised, 6 steps): 17 s on 4 vCPUs (AMD EPYC).", "PBEsol+U single point with band energies (10 atoms, 432 k-points, bands at 92 k-points, spin-polarised): 12 s on 16 vCPUs (AMD EPYC).", "PBEsol+U single point with band energies, 2 runs (10 atoms, 432 k-points, spin-polarised): 24 s (bands at 37 k-points) and 28 s (bands at 52 k-points) on 4 vCPUs (AMD EPYC).", "PBEsol+U DFPT permittivity and Born charges with their ground state (10 atoms, 162 k-points, spin-polarised): 86 s on 16 vCPUs (AMD EPYC).", "phonopy, phonon spectrum and thermal properties from given force constants (10 atoms): 5 s on 4 vCPUs (Intel Xeon).", "phonopy, phonon density of states from given force constants (10 atoms): 4 s on 4 vCPUs (AMD EPYC).", "phonopy, phonon dispersion from given force constants (10 atoms): 1 s on 4 vCPUs (Intel Xeon).", "Together these used 23 vCPU-hours and 48 s of an H100."]}}